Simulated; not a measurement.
{"formula": "HfGe2", "space_group": "Cmcm", "property": "dilute substitutional solute", "of": {"solute": "Ru"}, "method": {"name": "r²SCAN supercell, relaxed in a fixed cell and corrected for its strain", "program": "dft", "known_error": "In pure non-magnetic metals, plain r²SCAN missed 22 measured heats of solution by 0.13 eV on average and up to 0.5, 32 changes of volume by 0.6 Å³ and up to 3.8, with transition metals' the worst, and 18 bindings with a vacancy by 0.07 eV and up to 0.2, and all three heats at saturation were 0.3 to 0.7 eV too high; no compound was checked."}, "notes": ["One atom of Ru took the place of one of Ge or Hf in a supercell of 54 atoms that repeats every 9.4 Å, and the atoms were relaxed in the fixed cell. Each of three unlike sites was calculated.", "An element's sites are numbered in the order in which the structure lists them.", "The values leave out spin–orbit coupling."], "structure": {"cell": {"a": 3.788, "b": 15.046, "c": 3.747}, "sites": [["Hf", "4c", 0, 0.1065, 0.25], ["Ge", "4c", 0, 0.4409, 0.25], ["Ge", "4c", 0, 0.7499, 0.25]], "relaxed_in": "r²SCAN", "starting_structure": "a measured one from the Crystallography Open Database"}, "values": {"replaces": "Ge", "site": ["Ge", "4c", 0, 0.7499, 0.25], "heat_of_solution_from_its_element_eV": 0.22, "chemical_potential_of_the_replaced_atom_for_that_heat_from_its_element_eV": -0.06, "heat_of_solution_at_saturation_eV": 1.29, "change_of_volume_Å3_per_solute_atom": -2.8}, "ground_state": {"method": "r²SCAN", "program": "dft", "energy_above_hull_meV_per_atom": 0, "magnetic_order": "none"}, "notes_on_the_results": {"notes": ["Its heat of solution on Ge2 is 0.22 eV, counted from hcp Ru (space group P6_3/mmc). That is for the growth of the host that favours the solute most, with a chemical potential, counted from the element at 0 K, of −0.06 eV for Ge, in equilibrium with solid HfGe (structure by analogy). The heat would be 0.82 eV on Ge1 and 1.23 eV on Hf, in the growth that favours each. So those differences needn't be site preferences. The Ru prefers the site of Ge2 to that of Hf by 1.13 eV where the host is grown poorest in Ge, and the site of Ge2 to that of Hf by 0.95 eV where it is poorest in Hf. At saturation the heat on Ge2 is 1.29 eV, with chemical potentials, counted from the elements at 0 K, of −1.00 eV for Ru and 0.00 eV for Ge, in equilibrium with solid HfRuGe (structure by analogy). That heat depends on how stable solid HfRuGe really is, for which only a predicted structure was used. The higher the heat at saturation, the less dissolves.", "With the Ru on Ge2, relaxing moves the nearest atoms: 4 Ge by 0.09 Å inwards; 4 Hf by 0.02 Å inwards. The Ru ends 0.05 Å off the site, and as nearest neighbours has 4 Ge at 2.57 Å and 4 Hf at 2.82 to 2.87 Å. By the cell's stress and the host's bulk modulus, each atom of Ru would shrink the crystal by 2.8 Å³, or 16% of a mean atom's volume. The Ru has next to no moment.", "On Ge1 the Ru would change the volume by −1.6 Å³, has a moment of 0.38 μB, and has 2 Ge at 2.53 Å and 4 Hf at 2.76 Å. On Hf it would change the volume by −3.0 Å³, ends 0.67 Å off the site, has next to no moment, and has 8 Ge at 2.48 to 2.77 Å.", "No site between the atoms was calculated. Each cell was relaxed again after the Ru had been pushed 0.3 Å off its place, so that no symmetry could hold it. That gained no more than 0.02 eV. A lower form may still have been missed. Zero-point motion and the entropy of vibrations are left out."]}, "run_times": {"this_property": ["Choice of a supercell: 3 s on 16 vCPUs (AMD EPYC).", "r²SCAN single point (6 atoms, 1,296 k-points): 21 s on 4 vCPUs (AMD EPYC).", "r²SCAN single point, 2 runs (6 atoms, 1,296 k-points): 23 s each on 4 vCPUs (AMD EPYC).", "r²SCAN single point, 7 runs (54 atoms): from 65 s (16 k-points, spin-polarised) to 10 min (144 k-points, spin-polarised) on 16 vCPUs (AMD EPYC), summing to 26 min.", "r²SCAN relaxation in a fixed cell, 10 runs (54 atoms, 16 k-points): from 35 s (5 steps) to 5.8 min (spin-polarised, 7 steps) on 16 vCPUs (AMD EPYC), summing to 16 min.", "Together these used 11 vCPU-hours.", "Its runs, timed or not, include those on the perfect crystal, but not any shared ones behind its elements' energies and its competing phases."]}}